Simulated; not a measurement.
{"formula": "V6BC3", "space_group": "P2_1/m", "property": "plasma frequency and Fermi velocity", "method": {"name": "r²SCAN", "program": "The DFT code and BoltzTraP2 26.3.1", "known_error": "In our tests on 28 metals, its plasma frequencies missed the measured ones by 13% in the median and were mostly too high, most of all in the magnets Fe and FeSn, at 1.7 and 2.6 times the measured."}, "notes": ["BoltzTraP2 interpolated the bands from 2048 irreducible k-points. The sums over the Fermi surface are at 300 K, without spin–orbit coupling. The plasma frequency is Drude's, unscreened. All electrons are taken to have one mean free path λ, which isn't calculated. Correlations that make electrons heavier are left out."], "structure": {"cell": {"a": 8.405, "b": 2.968, "c": 8.56, "beta": 110.43}, "sites": [["V", "2e", 0.025, 0.25, 0.3874], ["V", "2e", 0.1111, 0.25, 0.9455], ["V", "2e", 0.3887, 0.25, 0.5419], ["V", "2e", 0.5752, 0.25, 0.9065], ["V", "2e", 0.705, 0.25, 0.2459], ["V", "2e", 0.7699, 0.25, 0.7332], ["B", "2e", 0.4451, 0.25, 0.2966], ["C", "2e", 0.0564, 0.25, 0.1581], ["C", "2e", 0.3408, 0.25, 0.9195], ["C", "2e", 0.8151, 0.25, 0.5013]], "relaxed_in": "r²SCAN", "starting_structure": "a calculated one from the Alexandria database"}, "values": {"plasma_frequency_eV": 2.41, "rms_fermi_velocity_1e5_m_per_s": 2.06, "resistivity_times_mean_free_path_1e-16_ohm_m2": 19.0, "lowest_plasma_frequency_eV": 2.27, "highest_plasma_frequency_eV": 2.51, "resistivity_times_mean_free_path_along_best_axis_1e-16_ohm_m2": 17.6, "resistivity_times_mean_free_path_along_worst_axis_1e-16_ohm_m2": 21.5}, "ground_state": {"method": "r²SCAN", "program": "dft", "energy_above_hull_meV_per_atom": 58, "magnetic_order": "none"}, "notes_on_the_results": {"notes": ["The plasma frequency is 2.51 eV at 2° from a, 2.44 along b and 2.27 at 2° from the normal to the ab plane, with a root mean square of 2.41. On their own k-mesh, these sums have 0.52 states per eV and atom at the Fermi level.", "The resistivity times λ is 17.6 × 10⁻¹⁶ Ω m² along a, 18.2 along b and 21.5 normal to the ab plane, with a harmonic mean of 19.0."]}, "run_times": {"this_property": ["r²SCAN single point with band energies, 8 runs (20 atoms, 216 k-points): from 15 s (bands at 112 k-points) to 50 s (bands at 1,024 k-points) on 16 vCPUs, summing to 4.0 min.", "BoltzTraP2, band interpolation and Boltzmann transport, 4 runs (20 atoms, 10 bands): from 4 s (112 irreducible k-points) to 22 s (2,048 irreducible k-points) on 4 vCPUs (Intel Xeon), summing to 36 s.", "Together these used 67 vCPU-minutes."]}}